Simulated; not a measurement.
{"formula": "K2NaScCl6", "space_group": "P2_1/c", "property": "orbital make-up of the electronic states", "method": {"name": "r²SCAN+rVV10, with Löwdin's projections of the states", "program": "our DFT code", "known_error": "In our tests on 61 crystals, our DFT code and VASP agreed within 0.05 eV on a centre and 1 point on a share nine times in ten, but another choice of orbitals often changes a share by 10 to 60% of itself, and typically moves a centre by 0.1 eV, or by 0.3 for an early metal's d and 0.7 for a metal's p."}, "notes": ["Our DFT code projects the states on free atoms' orbitals, made orthogonal by Löwdin's method, and our own script averages over energy, so counts and shares are approximate.", "A shell's centre is the mean energy of the middle 80% of its filled states, over all its element's atoms, and its marks are the means around their 10% and 90% points. Its count includes its share of the bonds, so a formally empty shell has one too.", "Energies are from the valence-band top, and states are counted down to −17 eV. A shell may have gaps between its marks, so its centre is a mean and needn't be a level. Weight in a distant band can pull a mark far out, and the centre too.", "The shares of the highest filled and the lowest empty state are means over any states that are degenerate with them. Those within 0.3 eV can differ, since a flatter band nearby can outweigh that state.", "The rest of the states lies in shells that aren't named, such as most elements' outer s, or in no orbital, as between the atoms. Most metals' empty p shells aren't projected on, so their neighbours' counts and shares take in part of that weight.", "The d shell of Sc is wide enough to take in part of the neighbours' states, so its weight in the filled states can be too high.", "The remaining notes are on the crystal's structure and ground state.", "The gap of a halide in r²SCAN+rVV10 is typically 25 to 35% too narrow, by our tests."], "caution": "The crystal's structure or ground state is in some doubt; see the notes after the results.", "structure": {"cell": {"a": 6.998, "b": 7.322, "c": 12.307, "beta": 124.93}, "sites": [["K", "4e", 0.2719, 0.0689, 0.7503], ["Na", "2a", 0, 0, 0], ["Sc", "2d", 0.5, 0, 0.5], ["Cl", "4e", 0.1759, 0.0162, 0.2614], ["Cl", "4e", 0.2521, 0.6871, 0.0428], ["Cl", "4e", 0.3592, 0.2141, 0.0427]], "relaxed_in": "r²SCAN+rVV10", "starting_structure": "a calculated one from the Open Quantum Materials Database"}, "values": {"filled_shells": {"K 3p": {"electrons_per_atom": 6.0, "centre_eV": -10.9, "lower_mark_eV": -11.0, "upper_mark_eV": -10.8}, "Sc 3d": {"electrons_per_atom": 1.5, "centre_eV": null, "lower_mark_eV": null, "upper_mark_eV": -1.2}, "Cl 3p": {"electrons_per_atom": 5.6, "centre_eV": -1.0, "lower_mark_eV": -2.0, "upper_mark_eV": -0.1}}, "shares_within_0.3_eV_of_the_valence_band_top_percent": {"Cl 3p": 99, "the rest": 1}, "shares_within_0.3_eV_of_the_conduction_band_bottom_percent": {"Sc 3d": 87, "Cl 3p": 9, "the rest": 4}, "shares_of_the_highest_filled_state_percent": {"Cl 3p": 99, "the rest": 1}, "shares_of_the_lowest_empty_state_percent": {"Sc 3d": 87, "Cl 3p": 7, "the rest": 6}}, "ground_state": {"method": "r²SCAN+rVV10", "program": "our DFT code", "energy_above_hull_meV_per_atom": 0, "magnetic_order": "none"}, "notes_on_the_results": {"notes": ["Part of Sc 3d lies far down, among the s bands, which pull its lower mark down to −10.4 eV, and can pull its centre too, which comes out at −2.20 eV, so neither is given as a value.", "The highest energy at which K 3p holds most of the states is −10.83 eV, and the next band begins 7.95 eV above that.", "The remaining notes are on the crystal's structure and ground state.", "Learned potentials relaxed some other structures of this formula and put them higher, and DFT didn't calculate them, so one may still be lower."]}, "run_times": {"this_property": ["Our DFT code, r²SCAN+rVV10 single point with density of states (20 atoms, 48 k-points, 384-point k-mesh for the density of states): 76 s on 16 vCPUs (Intel Xeon)."]}}